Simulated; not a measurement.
{"formula": "P", "space_group": "Cmce", "property": "dilute substitutional solute", "of": {"solute": "V"}, "method": {"name": "r²SCAN+rVV10 supercell, relaxed in a fixed cell and corrected for its strain", "program": "dft", "known_error": "In pure non-magnetic metals, plain r²SCAN missed 22 measured heats of solution by 0.13 eV on average and up to 0.5, 32 changes of volume by 0.6 Å³ and up to 3.8, with transition metals' the worst, and 18 bindings with a vacancy by 0.07 eV and up to 0.2, and all three heats at saturation were 0.3 to 0.7 eV too high."}, "notes": ["One atom of V took the place of one of P in a supercell of 48 atoms that repeats every 9.9 Å, and the atoms were relaxed in the fixed cell.", "No site between the atoms was calculated. Each relaxation kept its starting symmetry, so a lower form with less would have been missed. Zero-point motion and the entropy of vibrations are left out."], "caution": "Some of these results are doubtful; see the notes after them.", "values": {"heat_of_solution_from_its_element_eV": null, "heat_of_solution_at_saturation_eV": null, "change_of_volume_Å3_per_solute_atom": null}, "structure": {"cell": {"a": 3.302, "b": 10.695, "c": 4.467}, "sites": [["P", "8f", 0, 0.0991, 0.0851]], "relaxed_in": "r²SCAN+rVV10", "starting_structure": "a measured one from the Crystallography Open Database"}, "ground_state": {"method": "r²SCAN+rVV10", "program": "dft", "energy_above_hull_meV_per_atom": 0, "magnetic_order": "none"}, "notes_on_the_results": {"notes": ["With the V on P, a check fails. The electrons or holes that it frees crowd the bands of so small a supercell, which can make its energy far too high. So the numbers below are only as calculated, and none counts as a value.", "Its heat of solution is 0.44 eV, counted from bcc V (space group Im-3m). At saturation the heat is 2.72 eV, with a chemical potential, counted from the element at 0 K, of −2.28 eV for V, in equilibrium with solid VP₄ from the Materials Project. The higher that is, the less dissolves.", "Relaxing moves the nearest atoms: 3 P by between 0.87 Å inwards and 0.17 Å outwards. By the cell's stress and the host's bulk modulus, each atom of V would shrink the crystal by 2.9 Å³, or 15% of a mean atom's volume. The V has a moment of 2.00 μB. A real solute's may fluctuate or be screened, which this calculation can't show, and its size and heat depend on it.", "Only the neutral solute was calculated. The host's bands only touch or overlap slightly, so the real crystal may have a gap, and a charged solute may then cost less.", "The remaining notes are on the crystal's structure and ground state.", "The ground state's bands, in r²SCAN+rVV10, touch or overlap only slightly, and that functional can close a real gap."]}, "run_times": {"this_property": ["Choice of a supercell: 2 s on 16 vCPUs (Intel Xeon).", "r²SCAN+rVV10 single point, 3 runs (4 atoms, 1,728 k-points): 8 to 9 s each on 4 vCPUs (AMD EPYC), summing to 26 s.", "r²SCAN+rVV10 single point, 2 runs (48 atoms, spin-polarised): 23 s (16 k-points) and 2.3 min (144 k-points) on 16 vCPUs (AMD EPYC).", "r²SCAN+rVV10 relaxation in a fixed cell, 3 runs (48 atoms, 16 k-points): from 57 s (15 steps) to 76 s (6 steps) on 16 vCPUs, summing to 3.4 min.", "Together these used 99 vCPU-minutes.", "Its runs, timed or not, include those on the perfect crystal, but not any shared ones behind its elements' energies and its competing phases."]}}